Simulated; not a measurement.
{"formula": "NiRh3Ir12", "space_group": "P4/mmm", "property": "Mössbauer parameters", "of": {"nucleus": "193Ir"}, "method": {"name": "r²SCAN", "program": "dft", "known_error": "These runs use the DFT code's usual PAW data, as the ground state did."}, "notes": ["The hyperfine field rests on the calculated magnetic order, leaves out its orbital and dipolar parts, which can be as large, and isn't given as a value. It has hardly been tested at this nucleus, and may be several times off.", "Spin–orbit coupling is left out, which can move the gradients at and beside Ir. In our tests it moved some heavy elements' by next to nothing, and Bi's in Bi₂Se₃ by over half.", "The gradients are those of the magnetic state, whose order, uneven filling of the orbitals or slight distortion can give a site a gradient or an asymmetry that the structure's symmetry forbids.", "The line was fitted to shifts from −2.26 to +0.26 mm/s, so one outside that range may be further off.", "The remaining notes are on the crystal's structure and ground state.", "r²SCAN can give a metal moments that are too large, or that the real one lacks, and can choose the wrong order."], "caution": "Some of these results are doubtful; see the notes after them.", "structure": {"cell": {"a": 3.824, "c": 15.249}, "sites": [["Ni", "1a", 0, 0, 0], ["Rh", "1b", 0, 0, 0.5], ["Rh", "2g", 0, 0, 0.248], ["Ir", "1c", 0.5, 0.5, 0], ["Ir", "1d", 0.5, 0.5, 0.5], ["Ir", "2h", 0.5, 0.5, 0.2487], ["Ir", "4i", 0, 0.5, 0.1228], ["Ir", "4i", 0, 0.5, 0.3739]], "relaxed_in": "r²SCAN", "starting_structure": "a calculated one from the Alexandria database"}, "values": {"sites": {"Ir1": {"isomer_shift_mm_per_s": 0.3, "quadrupole_splitting_mm_per_s": -1.05, "Vzz_1e21_V_per_m2": -6.81, "asymmetry": 0, "Vzz_axis": "along c", "contact_hyperfine_field_T": null}, "Ir2": {"isomer_shift_mm_per_s": 0.25, "quadrupole_splitting_mm_per_s": -0.28, "Vzz_1e21_V_per_m2": -1.78, "asymmetry": 0, "Vzz_axis": "along c", "contact_hyperfine_field_T": null}, "Ir3": {"isomer_shift_mm_per_s": 0.26, "quadrupole_splitting_mm_per_s": -0.29, "Vzz_1e21_V_per_m2": -1.87, "asymmetry": 0, "Vzz_axis": "along c", "contact_hyperfine_field_T": null}, "Ir4": {"isomer_shift_mm_per_s": 0.24, "quadrupole_splitting_mm_per_s": -0.77, "Vzz_1e21_V_per_m2": -4.96, "asymmetry": 0.03, "Vzz_axis": "at right angles to c", "contact_hyperfine_field_T": null}, "Ir5": {"isomer_shift_mm_per_s": 0.27, "quadrupole_splitting_mm_per_s": -0.35, "Vzz_1e21_V_per_m2": -2.26, "asymmetry": 0.18, "Vzz_axis": "at right angles to c", "contact_hyperfine_field_T": null}}, "mean_isomer_shift_mm_per_s": 0.26}, "ground_state": {"method": "r²SCAN", "program": "dft", "energy_above_hull_meV_per_atom": 33, "magnetic_order": "ferromagnetic", "kind_of_order_is_decided_in_this_method": false}, "notes_on_the_results": {"notes": ["The parameters are for atoms at rest. Velocities are for the γ ray of 73 keV. The splitting has the sign of eQVzz, for the ground level's tabulated quadrupole moment Q of +751 mb (Stone, IAEA, INDC(NDS)-0833, 2021). A site's number counts its element's sites in the structure's order.", "At Ir1 the calculation gives a contact hyperfine field of −7.6 T, counted as positive along the crystal's net spin moment.", "At Ir2, a coarser mesh of k-points changes the quadrupole splitting by 0.03 mm/s.", "At Ir2 the calculation gives a contact hyperfine field of +0.9 T, counted as positive along the crystal's net spin moment.", "At Ir3 the calculation gives a contact hyperfine field of −5.0 T, counted as positive along the crystal's net spin moment.", "At Ir4, a coarser mesh of k-points changes the quadrupole splitting by 0.06 mm/s.", "At Ir4 the calculation gives a contact hyperfine field of −13.6 T, counted as positive along the crystal's net spin moment.", "At Ir5, a coarser mesh of k-points changes the quadrupole splitting by 0.06 mm/s.", "At Ir5 the calculation gives a contact hyperfine field of −0.9 T, counted as positive along the crystal's net spin moment.", "By Löwdin's projections in the DFT code, Ir1's d orbitals hold 7.89 electrons, and dxy + dx²−y² − (dxz + dyz)/2 − dz² is +0.07, with z along the axis of Vzz; Ir4's d orbitals hold 7.89 electrons, and dxy + dx²−y² − (dxz + dyz)/2 − dz² is +0.05, with z along the axis of Vzz; Ir5's d orbitals hold 7.85 electrons, and dxy + dx²−y² − (dxz + dyz)/2 − dz² is +0.02, with z along the axis of Vzz. These counts move charge from anions to cations, so they compare only between sites with like neighbours, and to about 0.03 electron. A positive imbalance makes Vzz more positive, but uneven p orbitals, which aren't counted, often outweigh it.", "The isomer shift is against Ir metal, from the density at the nucleus by a straight line that is fitted to the measured shifts of 7 sites. So few sites make the known error itself unsure, and five of them are complex ions, which we calculated in salts of our own choice.", "The remaining notes are on the crystal's structure and ground state.", "The magnetic order is undecided, since the lowest states are too close to rank with confidence."]}, "run_times": {"this_property": ["r²SCAN single point with electric field gradients (16 atoms, 864 k-points, spin-polarised): 2.7 min on 16 vCPUs (Intel Xeon).", "r²SCAN single point with electric field gradients on a coarser k-mesh as a check (16 atoms, 392 k-points, spin-polarised): 2.8 min on 4 vCPUs (Intel Xeon).", "r²SCAN single point (16 atoms, 1,152 k-points, spin-polarised): 2.3 min on 16 vCPUs (Intel Xeon).", "Together these used 91 vCPU-minutes."]}}